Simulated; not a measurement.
{"property": "capture of carriers at a defect's level", "host": "4H-SiC", "formula": "SiC", "space_group": "P6_3mc", "defect": "C on a site of Si next to Sc on a site of Si", "symbol": "C_Si–Sc_Si", "level": "(+1/0)", "lies_on": "the hexagonal site of Si and the quasi-cubic site of Si", "method": "Every value is calculated by DFT, and not measured, in our plane-wave PAW DFT code. Each is under its method's name: the screened hybrid HSE06; DD-r²SCAN, which is r²SCAN with a share of 1/ε∞ = 0.151 of unscreened exact exchange; the middle-range hybrid HISS; or plain r²SCAN, whose gap is too narrow. The cell has 160 sites, on r²SCAN's lattice, with a shifted 2×2×2 k-mesh and smooth cutoffs centred on 390 eV (HSE06, DD-r²SCAN, HISS and r²SCAN). Each charge's start came from a search of many sites, shapes and spins in r²SCAN and HSE06, on an earlier build. HSE06 relaxed those starts. To find two states that a downhill path joins, one charge's structure is then given the other charge and relaxed. Each method relaxed both states at those spins, and followed each along the line through the minima, with closed shells kept unpolarised. Lower electronic states were searched for at both minima's structures, and not at the other points. The points take a looser SCF tolerance than the default, which moved a test's energy by under 0.2 meV. Where the carrier leaves its orbital on the defect, the difference of the two curves is extended as a straight line. Levels have Kumagai and Oba's correction (Phys. Rev. B 89, 195205), and count from that method's own band edges. The ions beyond the cell are added, as a second vibration that a point charge displaces, to the relaxation energies, Huang–Rhys factors, light, barriers and cross-sections. Cross-sections follow Alkauskas, Yan and Van de Walle (Phys. Rev. B 90, 075202), on each method's anharmonic curves. All take HSE06's electron–phonon coupling with the bands within 26 meV of the edge, uncorrected for the cell's charge, and a point charge's Sommerfeld factor at HSE06's harmonic mean mass. That analysis is by our own code. There is no spin–orbit coupling, dispersion term, vibrational entropy or narrowing of the gap by vibrations.", "lab_check": {"result": "This kind missed most of the marks that were set before it was compared with measurements. Only its levels passed. The figures are HSE06's, mostly for Si, Ge and GaN, and no gate oxide or silicon nitride was checked.", "levels": "Passed in HSE06 and DD-r²SCAN, and missed in the other two. 55 of 57 were found, and missed by 0.13 eV on average (10% of the gap), and by up to 0.67. DD-r²SCAN's missed by 0.13, HISS's by 0.18 and r²SCAN's by 0.28. Differences within a host missed by 0.14 eV, which is 90% of their mean size, though those over 0.2 eV had the right sign in 93% of pairs. The only three in oxides (Ga₂O₃ and ZnO) were all about 0.4 eV too shallow (34 to 71% of their depth). HSE06's gaps of GaN and AlN are 8% too narrow, and the other hybrids' 5 to 16% too wide. Oxides' gaps may be further off.", "relaxation_energies": "Missed. 20 were too large by 0.17 eV on average (53% of the measured mean), as an offset and not a factor, and the other hybrids' were larger still. In GaN about 0.07 eV of that comes from how the measured ones are defined. Changes within a host were good to 28%, and those over 0.1 eV had the right sign in 96% of pairs. Ten phonon energies were 37% too low, largely as they leave out the ions beyond the cell.", "light": "Missed. All 16 energies were too low, by 0.45 eV on average (17%; DD-r²SCAN's missed by 12% and HISS's by 11%) and by up to 1.3 in ZnO, though changes over 0.2 eV within a host all had the right sign. Ten widths in GaN were within 11% on average, but their order was unreliable.", "cross_sections": "Missed badly. 30 of 44 got a value. The 16 that release under three times their relaxation energy were off by a median factor of 10, and by up to 10⁵. The other 14 were off by a median factor of about 6,000, and by up to 10¹⁰ or more, nearly all too low, as were all 7 at attractive centres.", "barriers": "Missed. The cross-sections' own had a value for only 11, which missed by 0.02 eV on average, or as much as their size. Of the 16 classical barriers on the curves, 8 were under 0.1 eV, and the rest were 0.12 to 2.3 eV. So a high barrier or a small cross-section here doesn't show that the real capture is slow."}, "known_error": "A random sample, of 69 levels of 25 defects, was repeated in HSE06 in a cell about twice as large, at one k-point. In gaps over 2 eV the levels moved by 0.3% of the gap on average, the relaxation energies by 1.5% of their mean and the barriers by 5% of theirs. In narrower gaps those were 1.3%, 7% and 27%, the last mostly in a few cases. Cross-sections typically moved under twofold, but at worst by over 10⁵ (in Ge). By the later, fuller set of those repeats, about one in nine distances between the minima, and one in seven Huang–Rhys factors, moved by 10% or more. Searching 26 crossings in all coordinates changed their barriers by about 20% of their mean, and lowered 5 by over 0.1 eV. In a small cell, VASP's HSE06 repeated 172 sums of the two relaxation energies to 0.3% of their mean in the wider gaps, and to 0.5% in the narrower. In one more it ended in another electronic state, and was 55% higher. A barrier that rests on an extended curve is rough. Searching 61 defects again, with three times the random moves, found a lower state at 7 of their 183 stable charges (4%).", "definitions": "Q is the mass-weighted distance along the straight line from the higher charge's minimum (x = 0) to the lower's (x = 1). A charge's relaxation energy is its energy at the other's structure above its own minimum. Its phonon energy is from the cell's curvature along Q about that minimum, and its Huang–Rhys factor counts the phonons in its relaxation. A barrier on the curves is the least classical energy at which the two states meet, with the carrier at its band's edge. Tunnelling or a crossing off the line can make a real activation energy far lower, and a repulsive centre's field adds to it. Marcus's is (released − λ)²/4λ, for the mean relaxation energy λ, where the two are within twofold. A capture is inverted if it releases more than the final charge's relaxation energy. Light's energies are vertical ones, between the level and that band's edge. They're given where they lie in the gap and both charges keep the carrier on the defect, and don't show that it glows. A width is at half height, for a Gaussian. It takes one vibration along the line for all those in the cell, and so is narrower than they would give wherever soft and stiff ones both take part. A cross-section is for direct capture by many phonons alone, into one final structure, and is the coefficient over √(3kT/m), with the density-of-states mass. It leaves out capture through excited or hydrogen-like states, other vibrations, Auger capture and light, so a real one can be far larger. The carrier is taken to be in its band, though many oxides trap holes by themselves. A host's atom between the sites, with an empty site beside it, has sometimes just swung aside by about 1 Å, with its bonds whole. A small v is a vacancy.", "notes_with_values_in_HSE06_unless_they_name_another_method": ["Some of these results are doubtful; see the notes after them."], "band_gap_eV": {"HSE06": 3.14, "DD-r²SCAN": 3.5, "HISS": 3.68, "r²SCAN": 2.61}, "level_above_valence_band_eV": {"HSE06": 0.0, "DD-r²SCAN": 0.03, "HISS": 0.07, "r²SCAN": -0.23}, "distance_between_the_minima_u½Å": {"HSE06": 0.83, "DD-r²SCAN": 0.78, "HISS": 0.94, "r²SCAN": 0.48}, "longest_move_of_an_atom_Å": {"HSE06": 0.13, "DD-r²SCAN": 0.12, "HISS": 0.13, "r²SCAN": 0.07}, "part_of_each_relaxation_energy_from_ions_beyond_the_cell_eV": 0.09, "states": [{"charge": 1, "net_spin_μB": 0, "structure_in_HSE06": "One C lies 0.59 Å from a 4-fold site of Si, with 3 C at 1.41 to 1.55 Å. One Sc lies on a 4-fold site of Si, with 4 C at 2.11 to 2.22 Å. Those two atoms are 3.16 Å apart.", "relaxation_energy_eV": {"HSE06": 0.27, "DD-r²SCAN": 0.26, "HISS": 0.36, "r²SCAN": 0.16}, "phonon_energy_meV": {"HSE06": 49, "DD-r²SCAN": 50, "HISS": 53, "r²SCAN": 51}, "Huang_Rhys_factor": {"HSE06": 4.4, "DD-r²SCAN": 4.1, "HISS": 5.9, "r²SCAN": 2.1}}, {"charge": 0, "net_spin_μB": 1, "structure_in_HSE06": "One C lies 0.61 Å from a 4-fold site of Si, with 3 C at 1.41 to 1.55 Å. One Sc lies on a 4-fold site of Si, with 4 C at 2.10 to 2.22 Å. Those two atoms are 3.12 Å apart.", "relaxation_energy_eV": {"HSE06": 0.33, "DD-r²SCAN": 0.32, "HISS": 0.42, "r²SCAN": 0.19}, "phonon_energy_meV": {"HSE06": 53, "DD-r²SCAN": 55, "HISS": 55, "r²SCAN": 60}, "Huang_Rhys_factor": {"HSE06": 5.2, "DD-r²SCAN": 4.9, "HISS": 6.7, "r²SCAN": 2.4}}], "electron_capture": {"reaction": "C_Si–Sc_Si(+1) + e⁻ → C_Si–Sc_Si(0)", "centre": "attractive", "energy_released_eV": {"HSE06": 3.14, "DD-r²SCAN": 3.47, "HISS": 3.61, "r²SCAN": 2.84}, "barrier_on_the_curves_eV": {"HSE06": "over 2.5", "DD-r²SCAN": "over 2.5", "HISS": "over 2.5", "r²SCAN": "over 2.5"}, "Marcus's_barrier_eV": {"HSE06": "over 2.5", "DD-r²SCAN": "over 2.5", "HISS": "over 2.5", "r²SCAN": "over 2.5"}, "emitted_light_eV": {"HSE06": 2.81, "DD-r²SCAN": 3.16, "HISS": 3.19}, "its_width_at_0_K_eV": {"HSE06": 0.37, "DD-r²SCAN": 0.37, "HISS": 0.41}, "doubts_on_the_cross_section": "In HSE06 the capture releases over three times its relaxation energy, where one vibration gives far too little, and other routes usually take over. An attractive centre often captures much faster through its hydrogen-like states.", "direct_multiphonon_cross_section_at_300_K_cm²": {"HSE06": "under 1e-24", "DD-r²SCAN": "under 1e-24", "HISS": "under 1e-24", "r²SCAN": "under 1e-24"}, "in_HSE06": {"coupling_eV_per_u½Å": 0.0085, "coupling_taken_at": "C_Si–Sc_Si(0)", "Sommerfeld_factor_at_300_K": 9.5}}, "hole_capture": {"reaction": "C_Si–Sc_Si(0) + h⁺ → C_Si–Sc_Si(+1)", "centre": "neutral", "energy_released_eV": {"HSE06": 0.0, "DD-r²SCAN": 0.03, "HISS": 0.07, "r²SCAN": -0.23}, "barrier_on_the_curves_eV": {"HSE06": 0.07, "DD-r²SCAN": 0.06, "HISS": 0.06}, "Marcus's_barrier_eV": {"HSE06": 0.07, "DD-r²SCAN": 0.06, "HISS": 0.06, "r²SCAN": 0.24}, "absorbed_light_that_frees_the_carrier_eV": {"HSE06": 0.33, "DD-r²SCAN": 0.34, "HISS": 0.49}, "direct_multiphonon_cross_section_at_300_K_cm²": {"HSE06": 1.2e-15, "DD-r²SCAN": 2.5e-15, "HISS": 2.4e-15}, "its_range_among_the_hybrids_in_decades": 0.3, "in_HSE06": {"coupling_eV_per_u½Å": 0.089, "coupling_taken_at": "C_Si–Sc_Si(+1)", "Sommerfeld_factor_at_300_K": 1.0, "coefficient_at_300_K_cm³_per_s": 1.1e-08, "cross_section_cm²": {"150 K": 1.1e-15, "450 K": 1.4e-15}, "its_activation_energy_near_300_K_eV": 0.01}}, "agreement_between_methods": {"the_level_lies": {"in the gap's lower half": "HSE06, DD-r²SCAN and HISS", "outside the gap": "r²SCAN"}, "the_lower_barrier_on_the_curves_is": {"the hole's": "HSE06, DD-r²SCAN, HISS and r²SCAN"}, "the_electron's_capture_is": {"inverted": "HSE06, DD-r²SCAN, HISS and r²SCAN"}, "the_hole's_capture_is": {"not inverted": "HSE06, DD-r²SCAN, HISS and r²SCAN"}, "range_of_λ_among_the_hybrids_as_percent_of_its_mean": 32}, "atoms_in_HSE06": {"orbital_that_takes_the_carrier": "By Löwdin's projections at x = 0.5 and one k-point, which can make like atoms differ, it has 56% on C8 (mostly p), 6% on C9 (mostly p) and 6% on C10 (mostly p), and 15% on the half of the atoms that is furthest from the defect.", "bonds_and_near_distances_that_change_most_Å_from_+1_to_0": ["C8–Sc1 3.137 → 3.005", "C7–Sc1 2.149 → 2.181", "C9–Si4 1.905 → 1.880", "Si5–C10 1.905 → 1.880", "C8–Si2 1.891 → 1.867", "Si1–C8 1.890 → 1.866"], "columns": "atom | place at x = 0, in Å from the defect's middle | move to x = 1, in Å | moments at x = 0 and 1, in μB | Bader charges likewise", "nearest_atoms": ["C1 | 0.96 0.55 -1.13 | 0.01 0.01 0.01 | 0.00 0.00 | -0.03 -0.01", "Sc1 | -0.96 -0.55 1.13 | 0.00 0.00 -0.06 | 0.00 0.02 | 1.81 1.81", "C2 | 0.82 0.47 0.28 | 0.02 0.01 0.01 | 0.00 0.05 | -1.63 -1.66", "C3 | 1.89 -0.47 -1.82 | 0.01 0.01 0.01 | 0.00 0.01 | -1.97 -1.98", "C4 | 0.54 1.88 -1.82 | 0.01 0.00 0.01 | 0.00 0.01 | -1.97 -1.98", "C5 | -2.78 0.35 0.59 | -0.01 0.00 -0.01 | 0.00 0.00 | -2.74 -2.75", "C6 | -1.09 -2.58 0.59 | 0.00 -0.01 -0.01 | 0.00 0.00 | -2.74 -2.75", "C7 | -1.09 -0.63 3.27 | 0.00 0.00 -0.03 | 0.00 0.00 | -2.75 -2.76", "C8 | -1.40 -0.81 -1.97 | 0.10 0.06 0.06 | 0.00 0.55 | -1.93 -2.25", "Si1 | -2.72 0.32 -1.22 | 0.02 -0.03 -0.02 | 0.00 0.05 | 2.87 2.88", "Si2 | -1.09 -2.52 -1.23 | -0.02 0.03 -0.02 | 0.00 0.05 | 2.87 2.88", "Si3 | -1.09 -0.63 -3.82 | -0.01 -0.01 0.06 | 0.00 0.05 | 2.86 2.87", "C9 | -4.20 -0.65 -1.90 | -0.01 0.01 0.01 | 0.00 0.04 | -2.77 -2.85", "C10 | -2.66 -3.31 -1.91 | 0.01 -0.01 0.01 | 0.00 0.04 | -2.77 -2.85", "Si4 | -5.72 0.28 -1.24 | 0.00 -0.01 -0.01 | 0.00 0.01 | 2.85 2.86", "Si5 | -2.63 -5.09 -1.23 | -0.01 0.01 -0.01 | 0.00 0.01 | 2.85 2.85"]}, "curves_in_HSE06": {"columns": "x | Q in u½Å | the cell's energy in eV above its own minimum, of C_Si–Sc_Si(+1) | of C_Si–Sc_Si(0). Brackets mark a point that the curve leaves out, as one charge's electrons are changing their state there or before it, and a dash one that wasn't obtained.", "points": ["-3.28 | -2.73 | 2.601 | 4.414", "-2.45 | -2.04 | 1.409 | 2.880", "-1.65 | -1.38 | 0.618 | 1.706", "-0.86 | -0.71 | 0.157 | 0.831", "0.00 | 0.00 | 0.000 | 0.239", "0.25 | 0.21 | 0.012 | 0.134", "0.50 | 0.42 | 0.047 | 0.059", "0.75 | 0.62 | 0.103 | 0.015", "1.00 | 0.83 | 0.177 | 0.000", "1.77 | 1.47 | 0.505 | 0.136", "2.62 | 2.18 | 1.012 | 0.589", "3.53 | 2.94 | (1.725) | 1.377", "4.55 | 3.79 | (2.804) | 2.548"]}, "host_crystal": {"primitive_cell_Å": ["3.0779 0.0000 0.0000", "-1.5390 2.6655 0.0000", "0.0000 0.0000 10.0772"], "supercell_matrix": [[0, 4, 0], [2, -1, -1], [-5, -2, 0]], "nearest_image_Å": 12.3, "means_over_directions_in_r²SCAN": {"optical_permittivity": 6.64, "static_permittivity": 10.0, "mean_longitudinal_optical_phonon_meV": 121}, "masses_of_one_band_and_valley_in_HSE06": {"electron": {"density_of_states": 0.35, "harmonic_mean": 0.34}, "hole": {"density_of_states": 1.6, "harmonic_mean": 0.68}}}, "notes_on_the_results": {"notes_with_values_in_HSE06_unless_they_name_another_method": ["This C_Si–Sc_Si(+1) lies 0.23 eV above the lowest that was found at that charge, which lies on the quasi-cubic site of Si and the quasi-cubic site of Si. The level between the two charges' lowest states, which needs a change of site, is at 0.23 eV from the valence band's edge.", "At its own structure C_Si–Sc_Si(+1) has a lower electronic state than the one whose values are given: by 0.02 eV in r²SCAN (net spin 0 μB).", "At the other charge's structure C_Si–Sc_Si(+1) has a lower electronic state than the one whose values are given: by 0.06 eV in DD-r²SCAN (net spin 0 μB) and 0.10 eV in r²SCAN (net spin 0.5 μB).", "In r²SCAN the level lies outside the gap, so one of the two charges would give up its carrier to a band."]}, "run_times": ["HSE06 relaxation and search for lower electronic states in our DFT code, 4 runs (160 atoms): 21 to 30 s each on one H100.", "HSE06 in our DFT code: both charges' relaxations, the points of both curves, and the searches for lower electronic states (160 atoms): 173 s on one H100.", "HSE06 relaxation of the perfect supercell, and band edges in the primitive cell, in our DFT code (160 atoms): 12 s on one H200.", "HSE06 electron–phonon couplings with the band edges in our DFT code (160 atoms): 99 s on one H100.", "DD-r²SCAN in our DFT code: both charges' relaxations, the points of both curves, and the searches for lower electronic states (160 atoms): 220 s on one H100.", "DD-r²SCAN relaxation of the perfect supercell, and band edges in the primitive cell, in our DFT code (160 atoms): 15 s on one H100.", "HISS in our DFT code: both charges' relaxations, the points of both curves, and the searches for lower electronic states (160 atoms): 258 s on one H100.", "HISS relaxation of the perfect supercell, and band edges in the primitive cell, in our DFT code (160 atoms): 33 s on one H200.", "r²SCAN in our DFT code: both charges' relaxations, the points of both curves, and the searches for lower electronic states (160 atoms): 1,338 s on 32 vCPUs (Intel Xeon 6975P-C).", "r²SCAN relaxation of the perfect supercell, and band edges in the primitive cell, in our DFT code (160 atoms): 17 s on 32 vCPUs (AMD EPYC)."]}